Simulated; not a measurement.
{"formula": "Rb3Au2I", "space_group": "I4/mmm", "property": "Mössbauer parameters", "of": {"nucleus": "197Au"}, "method": {"name": "r²SCAN", "program": "dft", "known_error": "Those of linear gold(I) were 11 to 38% too small, and those of square-planar gold(III) up to 1.9 mm/s off, most of all where the measured one is near zero."}, "notes": ["Spin–orbit coupling is left out, which can move the gradients at and beside Au and I. In our tests it moved some heavy elements' by next to nothing, and Bi's in Bi₂Se₃ by over half.", "The line was fitted to shifts from −1.47 to +2.45 mm/s, so one outside that range may be further off.", "The remaining notes are on the crystal's structure and ground state.", "In an intermetallic compound, boride, carbide or silicide of a transition metal, the gap in r²SCAN can be too wide as well as too narrow."], "values": {"sites": {"Au": {"isomer_shift_mm_per_s": null, "quadrupole_splitting_mm_per_s": 0.02, "Vzz_1e21_V_per_m2": 0.22, "asymmetry": 0, "Vzz_axis": "along c (towards a neighbouring Rb)"}}}, "structure": {"cell": {"a": 5.054, "c": 21.341}, "sites": [["Rb", "2a", 0, 0, 0], ["Rb", "4e", 0, 0, 0.3291], ["Au", "4e", 0, 0, 0.1666], ["I", "2b", 0, 0, 0.5]], "relaxed_in": "r²SCAN", "starting_structure": "a calculated one from the Alexandria database"}, "ground_state": {"method": "r²SCAN", "program": "dft", "energy_above_hull_meV_per_atom": 64, "magnetic_order": "none"}, "notes_on_the_results": {"notes": ["The parameters are for atoms at rest. Velocities are for the γ ray of 77.3 keV. The splitting has the sign of eQVzz, for the ground level's tabulated quadrupole moment Q of +547 mb (Stone, IAEA, INDC(NDS)-0833, 2021).", "At Au the isomer shift comes out as +8.18 mm/s.", "By Löwdin's projections in the DFT code, Au's d orbitals hold 9.97 electrons, and dxy + dx²−y² − (dxz + dyz)/2 − dz² is 0.00, with z along the axis of Vzz. These counts move charge from anions to cations, so they compare only between sites with like neighbours, and to about 0.03 electron. A positive imbalance makes Vzz more positive, but uneven p orbitals, which aren't counted, often outweigh it.", "The isomer shift is against a source in Pt, from the density at the nucleus by a straight line that is fitted to the measured shifts of 12 sites. It misses those by nearly a fifth of their range, so the shift isn't given as a value."]}, "run_times": {"this_property": ["r²SCAN single point with electric field gradients (6 atoms, 144 k-points): 26 s on 4 vCPUs (Intel Xeon).", "r²SCAN single point (6 atoms, 144 k-points): 14 s on 4 vCPUs (Intel Xeon).", "Together these used 2.7 vCPU-minutes."]}}